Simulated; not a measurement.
{"formula": "Hf5N4", "space_group": "I4/m", "property": "plasma frequency and Fermi velocity", "method": {"name": "r²SCAN", "program": "The DFT code and BoltzTraP2 26.3.1", "known_error": "In our tests on 28 metals, its plasma frequencies missed the measured ones by 13% in the median and were mostly too high, most of all in the magnets Fe and FeSn, at 1.7 and 2.6 times the measured."}, "notes": ["BoltzTraP2 interpolated the bands from 644 irreducible k-points. The sums over the Fermi surface are at 300 K, without spin–orbit coupling. The plasma frequency is Drude's, unscreened. All electrons are taken to have one mean free path λ, which isn't calculated. Correlations that make electrons heavier are left out."], "structure": {"cell": {"a": 7.107, "c": 4.579}, "sites": [["Hf", "2a", 0, 0, 0], ["Hf", "8h", 0.1955, 0.3958, 0], ["N", "8h", 0.0991, 0.6968, 0]], "relaxed_in": "r²SCAN", "starting_structure": "a calculated one from the Alexandria database"}, "values": {"plasma_frequency_eV": 3.78, "rms_fermi_velocity_1e5_m_per_s": 3.94, "resistivity_times_mean_free_path_1e-16_ohm_m2": 15.9, "lowest_plasma_frequency_eV": 2.86, "highest_plasma_frequency_eV": 4.16, "resistivity_times_mean_free_path_along_best_axis_1e-16_ohm_m2": 13.6, "resistivity_times_mean_free_path_along_worst_axis_1e-16_ohm_m2": 23.8}, "ground_state": {"method": "r²SCAN", "program": "dft", "energy_above_hull_meV_per_atom": 43, "magnetic_order": "none"}, "notes_on_the_results": {"notes": ["The plasma frequency is 4.16 eV in the ab plane and 2.86 along c, with a root mean square of 3.78. On their own k-mesh, these sums have 0.45 states per eV and atom at the Fermi level.", "The resistivity times λ is 13.6 × 10⁻¹⁶ Ω m² in the ab plane and 23.8 along c, with a harmonic mean of 15.9."]}, "run_times": {"this_property": ["r²SCAN single point with band energies (9 atoms, 384 k-points, bands at 94 k-points): 22 s on 4 vCPUs (AMD EPYC).", "r²SCAN single point with band energies, 4 runs (9 atoms, 384 k-points): from 10 s (bands at 282 k-points) to 17 s (bands at 644 k-points) on 16 vCPUs (AMD EPYC), summing to 59 s.", "BoltzTraP2, band interpolation and Boltzmann transport, 3 runs (9 atoms, 4 bands): from 5 s (94 irreducible k-points) to 7 s (644 irreducible k-points) on 4 vCPUs (Intel Xeon), summing to 18 s.", "Together these used 18 vCPU-minutes."]}}